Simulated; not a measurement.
{"case": "B in place of Ge or Si at the interface of NiSi₀.₅Ge₀.₅(10-1) on Si₀.₅Ge₀.₅(111)", "method": "The results below are calculated by density functional theory, and not measured. Each follows the name of its functional. The learned potential PET-MAD relaxed 368 starting structures. From its lowest and displacements of the best, r²SCAN in our DFT code (PAW, 500 eV, Gaussian smearing of 0.1 eV) relaxed 35 to 0.02 eV/Å on a shifted 3×3 k-mesh, and gave the listed sites' values on 6×5. The slab has a dipole correction. Its two ends are held, at the distance that PET-MAD's relaxation or else the clean cell gave, unless r²SCAN's stress across it was over 0.3 GPa and so reset that. HSE06, also in our DFT code, ran on the whole cell at r²SCAN's structures. Its value is its difference from r²SCAN on 3×3, added to r²SCAN's. Taking that on 2×2 instead moves the energies and shifts that are given by up to 0.05 eV. For 2 of HSE06's sites our DFT code warned that a state with a gap or unpaired electrons might lie lower, which wasn't pursued. Band edges are the bulk crystal's in the same functional, placed in the cell by the potential at its atoms. For the lower density, only each region's lowest site, and any undistorted rival of a distorted one, were relaxed again by r²SCAN in a wider cell, with spin where they had it and values on 3×3. The meshes leave a change of under about 0.03 eV between the densities unresolved. A site has spin only where a moment is given. Nothing has spin–orbit coupling.", "check_against_measurements": "This method failed its check against measurements: r²SCAN missed 14 segregation and partition energies at silicides and germanides by 0.46 eV (root mean square), against 0.28 eV for guessing zero, though nearly all of those rest on one study each and about half weren't at equilibrium. Its shifts at the lowest site missed 22 measured changes in the effective barrier, mostly at unknown densities of dopant, by 0.26 eV, against 0.29 eV for guessing no change, and had the right sign for only 11 of the 15 that were 0.1 eV or more. No measurement tested the segregation energy from the semiconductor's interior, which site is lowest, the barriers themselves, or any value in HSE06 or at the lower density.", "numerical_checks": "In 24 cases at contacts, r²SCAN single points in VASP came within 0.08 eV of our DFT code's for one segregation energy each and any shift, and a finer k-mesh moved those by up to 0.04 eV. A longer search found no lower site for that energy but for a form of Se in Si that only a dense sheet can take. A slab thinner by a fifth moved four dopants' energies at one contact by up to 0.07 eV from the semiconductor's interior and 0.13 eV from the metal's.", "limits": "This is one ordered interface at 0 K, with one dopant atom in each cell. It has no steps, dislocations, vacancies, clusters or second phases, which can dominate a real sample, and nothing tests whether so much of the dopant would dissolve.", "interface": "Calculated figures here are r²SCAN's, unless another method is named. NiSi₀.₅Ge₀.₅ (MnP type, with a = 5.21, b = 3.38 and c = 5.72 Å before straining) is laid with its (10-1) face on Si₀.₅Ge₀.₅(111), and its [1 0 1] direction along the semiconductor's [0 −1 1]. The semiconductor has r²SCAN's own lattice, and the contact is strained to fit it, by +1.4% along that direction and +0.5% across it. That leaves it under a mean tension of 2.2 GPa, which a relaxed film lacks. That stress lowers a dopant's energy inside the contact by about 0.07 eV for each 5 Å³ that it adds, and does the opposite for one that shrinks the crystal. This orientation was picked because it fits a small cell, and needn't be the one in which a real film grows. The SiGe is an ordered stand-in for the random alloy, in which every atom has two Si and two Ge neighbours. The contact's Si and Ge are ordered too. The Si₀.₅Ge₀.₅ ends in a plane of 2 Ge and 2 Si. The next plane has 2 Si and 2 Ge, and the one over it 4 Ni and 2 Ge. At the interface, 2 Si and 1 Ge lie off the contact's own sites, and are counted with it. The bonds from the semiconductor to the contact, up to 1.2 times the sum of the covalent radii, are 2 Ge–Ge of 2.40 to 2.42 Å and 2 Si–Si of 2.38 to 2.44 Å. The slab has 30 Å of the semiconductor under 16 Å of the contact. The contact's far face is held on the strained crystal's sites, and is bare. Hydrogen closes every bond of the semiconductor's far face. The learned potential PET-MAD searched over where each crystal ends and how the two lie, with single atoms of Ni and Si added or removed, and r²SCAN relaxed 10 of its lowest structures. The lowest of those was taken. Short anneals with that potential then found no lower arrangement of the same atoms. The search may have missed a lower structure, and kept only abrupt ones, so any mixing or further reaction of the two crystals is left out. The structure wasn't compared with a measured one.", "definitions": "The segregation energy is that of the cell with B on the lowest site found at the interface, less that with it on the lowest found in one side's interior, both in place of Ge or Si. It is negative where the dopant prefers the interface, which reaches from about 4.6 Å under the boundary to 3.6 Å over it. The boundary is the height at which Si₀.₅Ge₀.₅, below, meets NiSi₀.₅Ge₀.₅. The energies in sites count from that lowest site at the interface. Every cell is neutral and has one dopant, so in an interior too the dopants form a sheet. Its carriers can pass to the other side, 1 to 2 nm away, so that reference isn't a bulk crystal's at a set Fermi level. The shift is the doped cell's barrier for electrons less the clean cell's, from the electrostatic potential at the deep atoms of each side, so that it includes any band bending in the first 1 to 2 nm. The barrier for holes changes by as much the other way. A barrier lies between the Fermi level and a band edge of bulk Si₀.₅Ge₀.₅, and is negative where the Fermi level is in that band. B was also tried in place of Ni or as an interstitial, with DFT only where the potential put that near the lowest. Sites that replace different atoms are compared at the chemical potentials that the crystals Si, Ge and Ni₂SiGe set.", "warnings": ["Some of these results are doubtful; see the notes after them."], "dopant_density_in_1e14_per_cm2": 1.88, "segregation_energy_eV": {"from the interior of Si₀.₅Ge₀.₅": {"r2SCAN": -0.63, "HSE06": -0.77}, "from the interior of NiSi₀.₅Ge₀.₅": {"r2SCAN": -0.9, "HSE06": -1.15}}, "electron_barrier_shift_eV": {"r2SCAN": 0.31, "HSE06": 0.48}, "lowest_site_at_the_interface": {"relaxed_in": "r2SCAN", "place": "the first atomic layer of Si₀.₅Ge₀.₅", "sort": "in place of Ge", "height_over_the_boundary_A": -1.3, "neighbours": "2 Ge at 2.04 to 2.20 Å and 2 Si at 2.09 Å", "replaces_atom": 84}, "partition_energy_eV": {"inside NiSi₀.₅Ge₀.₅ less inside Si₀.₅Ge₀.₅": {"r2SCAN": 0.26, "HSE06": 0.38}}, "barriers_eV": {"r2SCAN": {"clean": {"for electrons": 0.35, "for holes": 0.25}, "doped": {"for electrons": 0.66, "for holes": -0.06}}, "HSE06": {"clean": {"for electrons": 0.48, "for holes": 0.44}, "doped": {"for electrons": 0.96, "for holes": -0.04}}}, "at_a_lower_density_in_r2SCAN": {"dopant_density_in_1e14_per_cm2": 0.94, "segregation_energy_eV": {"from the interior of Si₀.₅Ge₀.₅": -0.62, "from the interior of NiSi₀.₅Ge₀.₅": -0.96}, "electron_barrier_shift_eV": 0.24, "neighbours_at_the_interface": "2 Ge at 2.05 to 2.18 Å and 2 Si at 2.08 Å"}, "sites": [{"relaxed_in": "r2SCAN", "place": "the interior of Si₀.₅Ge₀.₅", "sort": "in place of Si", "height_over_the_boundary_A": -14.8, "neighbours": "2 Si at 2.07 to 2.09 Å and 2 Ge at 2.17 Å", "replaces_atom": 37, "counts_as_the_interface": false, "energy_eV": {"r2SCAN": 0.63, "HSE06": 0.77}, "raises_the_upper_ends_levels_against_the_lowers_by_eV": {"r2SCAN": -0.39}}, {"relaxed_in": "r2SCAN", "place": "the interior of Si₀.₅Ge₀.₅", "sort": "in place of Ge", "height_over_the_boundary_A": -14.0, "neighbours": "2 Si at 2.11 Å and 2 Ge at 2.13 to 2.15 Å", "replaces_atom": 38, "counts_as_the_interface": false, "energy_eV": {"r2SCAN": 0.64}, "raises_the_upper_ends_levels_against_the_lowers_by_eV": {"r2SCAN": -0.39}}, {"relaxed_in": "r2SCAN", "place": "the sixth atomic layer of Si₀.₅Ge₀.₅", "sort": "in place of Si", "height_over_the_boundary_A": -8.4, "neighbours": "2 Si at 2.07 to 2.09 Å and 2 Ge at 2.16 Å", "replaces_atom": 45, "counts_as_the_interface": false, "energy_eV": {"r2SCAN": 0.53}, "raises_the_upper_ends_levels_against_the_lowers_by_eV": {"r2SCAN": -0.34}}, {"relaxed_in": "r2SCAN", "place": "the third atomic layer of Si₀.₅Ge₀.₅", "sort": "in place of Si", "height_over_the_boundary_A": -4.4, "neighbours": "2 Si at 2.04 to 2.09 Å and 2 Ge at 2.14 to 2.16 Å", "replaces_atom": 76, "counts_as_the_interface": true, "energy_eV": {"r2SCAN": 0.35, "HSE06": 0.42}, "electron_barrier_shift_eV": {"r2SCAN": 0.33, "HSE06": 0.52}}, {"relaxed_in": "r2SCAN", "place": "the first atomic layer of Si₀.₅Ge₀.₅", "sort": "in place of Ge", "height_over_the_boundary_A": -1.3, "neighbours": "2 Ge at 2.04 to 2.20 Å and 2 Si at 2.09 Å", "replaces_atom": 84, "counts_as_the_interface": true, "energy_eV": {"r2SCAN": 0.0, "HSE06": 0.0}, "electron_barrier_shift_eV": {"r2SCAN": 0.31, "HSE06": 0.48}}, {"relaxed_in": "r2SCAN", "place": "the first atomic layer of Si₀.₅Ge₀.₅", "sort": "in place of Ge", "height_over_the_boundary_A": -1.2, "neighbours": "2 Si at 2.07 to 2.10 Å and 2 Ge at 2.12 to 2.15 Å", "replaces_atom": 78, "counts_as_the_interface": true, "energy_eV": {"r2SCAN": 0.22}, "electron_barrier_shift_eV": {"r2SCAN": 0.32}}, {"relaxed_in": "r2SCAN", "place": "the first atomic layer of NiSi₀.₅Ge₀.₅", "sort": "in place of Ge", "height_over_the_boundary_A": 1.1, "neighbours": "1 Ni at 1.91 Å and 2 Ge at 2.08 to 2.10 Å", "replaces_atom": 88, "counts_as_the_interface": true, "energy_eV": {"r2SCAN": 0.18}, "electron_barrier_shift_eV": {"r2SCAN": 0.24}}, {"relaxed_in": "r2SCAN", "place": "the first atomic layer of NiSi₀.₅Ge₀.₅", "sort": "in place of Si", "height_over_the_boundary_A": 1.2, "neighbours": "1 Si at 2.03 Å, 1 Ni at 2.04 Å and 2 Ge at 2.13 to 2.14 Å", "replaces_atom": 81, "moved_off_that_site_A": 1.0, "counts_as_the_interface": true, "energy_eV": {"r2SCAN": 0.2}, "electron_barrier_shift_eV": {"r2SCAN": 0.22}}, {"relaxed_in": "r2SCAN", "place": "the interior of NiSi₀.₅Ge₀.₅", "sort": "in place of Ge", "height_over_the_boundary_A": 8.7, "neighbours": "6 Ni at 2.08 to 2.46 Å", "replaces_atom": 136, "counts_as_the_interface": false, "energy_eV": {"r2SCAN": 0.9}}, {"relaxed_in": "r2SCAN", "place": "the interior of NiSi₀.₅Ge₀.₅", "sort": "in place of Ge", "height_over_the_boundary_A": 8.8, "neighbours": "5 Ni at 2.09 to 2.13 Å", "replaces_atom": 117, "counts_as_the_interface": false, "energy_eV": {"r2SCAN": 0.9, "HSE06": 1.15}}], "change_in_an_electrons_potential_energy": {"about": "In r²SCAN, with the dopant on that lowest site: the median over the other atoms in slices of 4 Å, against the deep atoms of Si₀.₅Ge₀.₅.", "height_over_the_boundary_A": [-30, -26, -22, -18, -14, -10, -6, -2, 2, 6, 10, 14, 16], "eV": [-0.01, 0.0, 0.0, 0.01, 0.02, 0.05, 0.12, 0.08, -0.27, -0.3, -0.31, -0.31, -0.32]}, "structures": {"about": "Cartesian positions in Å, both relaxed in r²SCAN. The doped one has the lowest site at the interface, and began from PET-MAD's relaxed structure. Atoms count from 1.", "cell": [[0.0, 6.7959, 0.0], [-7.8472, 0.0, 0.0], [0.0, 0.0, 61.7188]], "boundary_z": 38.8, "held_atoms": [1, 2, 3, 4, 13, 14, 15, 16, 25, 26, 27, 28, 126, 127, 128, 129, 130, 131, 132, 133, 145, 146, 147, 148, 149, 150, 151, 152], "clean": ["Si -3.906 2.321 8.062", "Ge -1.944 1.154 8.769", "Ge -1.944 5.625 8.037", "Si -3.906 4.532 8.863", "Si -3.904 4.570 11.219", "Ge -1.942 3.422 11.992", "Ge -1.942 1.106 11.210", "Si -3.903 6.789 12.037", "Si -3.902 0.033 14.403", "Ge -1.940 5.692 15.195", "Ge -1.940 3.374 14.430", "Si -3.901 2.250 15.237", "Si -7.829 2.321 8.062", "Ge -5.868 1.154 8.769", "Ge -5.868 5.625 8.037", "Si -7.829 4.532 8.863", "Si -7.827 4.570 11.219", "Ge -5.865 3.422 11.992", "Ge -5.865 1.106 11.210", "Si -7.827 6.789 12.037", "Si -7.825 0.033 14.403", "Ge -5.863 5.692 15.195", "Ge -5.864 3.374 14.430", "Si -7.825 2.250 15.237", "H -3.906 2.386 6.569", "H -1.944 5.560 6.500", "H -7.829 2.386 6.569", "H -5.867 5.560 6.500", "Si -3.900 2.293 17.605", "Ge -1.938 1.160 18.400", "Ge -1.938 5.640 17.634", "Si -3.900 4.512 18.438", "Si -3.898 4.554 20.808", "Ge -1.935 3.423 21.605", "Ge -1.936 1.108 20.837", "Si -3.897 6.775 21.639", "Si -3.896 0.022 24.008", "Ge -1.933 5.687 24.804", "Ge -1.933 3.370 24.044", "Si -3.894 2.240 24.847", "Si -3.891 2.283 27.218", "Ge -1.930 1.147 28.023", "Ge -1.931 5.635 27.240", "Si -3.897 4.510 28.033", "Si -3.898 4.558 30.398", "Ge -1.944 3.420 31.182", "Ge -1.926 1.091 30.467", "Si -3.894 6.763 31.275", "Si -3.888 0.005 33.658", "Ge -1.907 5.667 34.411", "Ge -1.955 3.369 33.606", "Si -3.898 2.238 34.457", "Si -7.823 2.293 17.605", "Ge -5.861 1.160 18.401", "Ge -5.861 5.640 17.634", "Si -7.823 4.512 18.437", "Si -7.821 4.554 20.807", "Ge -5.859 3.422 21.607", "Ge -5.859 1.108 20.838", "Si -7.821 6.775 21.637", "Si -7.820 0.023 24.006", "Ge -5.859 5.688 24.803", "Ge -5.857 3.370 24.046", "Si -7.819 2.240 24.847", "Si -7.817 2.281 27.219", "Ge -5.852 1.153 28.017", "Ge -5.859 5.638 27.238", "Si -7.817 4.505 28.041", "Si -7.816 4.548 30.409", "Ge -5.849 3.424 31.203", "Ge -5.847 1.101 30.457", "Si -7.800 6.758 31.264", "Si -7.788 0.004 33.639", "Ge -5.835 5.655 34.498", "Ge -5.850 3.370 33.639", "Si 0.010 2.257 34.374", "Si -3.887 2.290 36.835", "Ge -1.939 1.128 37.555", "Ge -1.864 5.598 36.844", "Si -3.779 4.477 37.743", "Si -3.250 4.398 40.062", "Ge -1.366 1.008 39.908", "Si -0.017 2.304 36.712", "Ge -5.905 1.178 37.484", "Ge -5.824 5.570 36.982", "Si -7.809 4.441 37.780", "Si -0.032 4.397 40.213", "Ge -6.777 1.083 39.715", "Ni -7.041 1.016 43.625", "Ni -2.861 2.677 43.672", "Ni -1.629 2.956 41.282", "Ni -5.666 0.993 41.605", "Si -1.393 1.013 42.777", "Ge -4.016 2.609 41.501", "Si -7.208 2.757 42.037", "Ge -4.613 1.006 43.746", "Ni -5.162 2.776 45.259", "Ni -1.363 1.008 45.104", "Si -4.884 1.009 46.758", "Ge -7.519 2.696 45.303", "Si -2.892 2.709 45.951", "Ni -6.908 4.399 43.721", "Ni -2.855 6.140 43.669", "Ni -1.629 5.855 41.274", "Ni -5.728 4.419 41.356", "Si -1.311 4.407 43.018", "Ge -4.003 6.200 41.497", "Si -7.222 6.054 42.050", "Ge -4.546 4.410 43.537", "Ni -5.162 6.037 45.263", "Ni -1.386 4.408 45.219", "Si -4.858 4.407 46.818", "Ge -7.516 6.117 45.295", "Si -2.891 6.105 45.949", "Ni -2.613 1.008 47.487", "Ni -6.414 2.699 47.554", "Ge -0.268 1.008 47.418", "Ni -6.165 1.009 51.337", "Ni -2.096 2.706 51.377", "Ni -0.865 2.705 49.052", "Ni -4.913 1.009 49.025", "Si -0.564 1.009 50.609", "Ge -3.216 2.701 49.153", "Si -6.453 2.704 49.809", "Ge -3.811 1.009 51.281", "Ni -1.909 1.009 55.179", "Ni -5.703 2.708 55.219", "Ni -4.457 2.708 52.899", "Ni -0.663 1.009 52.860", "Si -4.171 1.009 54.442", "Ge -6.812 2.708 52.979", "Si -2.195 2.708 53.636", "Ge -7.401 1.009 55.099", "Ni -2.597 4.407 47.527", "Ni -6.414 6.115 47.555", "Ge -0.247 4.408 47.432", "Ni -6.166 4.407 51.332", "Ni -2.096 6.108 51.377", "Ni -0.865 6.108 49.052", "Ni -4.912 4.407 49.046", "Si -0.570 4.407 50.609", "Ge -3.217 6.112 49.153", "Si -6.453 6.110 49.809", "Ge -3.807 4.407 51.290", "Ni -1.909 4.407 55.179", "Ni -5.703 6.106 55.219", "Ni -4.457 6.106 52.899", "Ni -0.663 4.407 52.860", "Si -4.171 4.407 54.442", "Ge -6.812 6.106 52.979", "Si -2.195 6.106 53.636", "Ge -7.401 4.407 55.099"], "doped": ["Si -3.906 2.321 8.238", "Ge -1.944 1.154 8.945", "Ge -1.944 5.625 8.213", "Si -3.906 4.532 9.039", "Si -3.907 4.573 11.395", "Ge -1.946 3.426 12.169", "Ge -1.945 1.109 11.386", "Si -3.908 6.793 12.213", "Si -3.908 0.039 14.580", "Ge -1.947 5.698 15.371", "Ge -1.947 3.380 14.607", "Si -3.909 2.257 15.415", "Si -7.829 2.321 8.238", "Ge -5.868 1.154 8.945", "Ge -5.868 5.625 8.213", "Si -7.829 4.532 9.039", "Si -7.831 4.573 11.395", "Ge -5.869 3.426 12.169", "Ge -5.869 1.109 11.386", "Si -7.831 6.793 12.213", "Si -7.832 0.039 14.580", "Ge -5.870 5.699 15.371", "Ge -5.870 3.380 14.607", "Si -7.832 2.257 15.415", "H -3.906 2.386 6.745", "H -1.944 5.560 6.676", "H -7.829 2.386 6.745", "H -5.867 5.560 6.676", "Si -3.910 2.302 17.783", "Ge -1.948 1.169 18.579", "Ge -1.948 5.650 17.811", "Si -3.910 4.522 18.614", "Si -3.911 4.568 20.984", "Ge -1.949 3.436 21.782", "Ge -1.949 1.121 21.017", "Si -3.912 6.787 21.818", "Si -3.913 0.038 24.189", "Ge -1.950 5.704 24.984", "Ge -1.949 3.388 24.220", "Si -3.911 2.258 25.021", "Si -3.910 2.304 27.391", "Ge -1.951 1.171 28.196", "Ge -1.951 5.655 27.421", "Si -3.912 4.527 28.219", "Si -3.912 4.576 30.586", "Ge -1.966 3.432 31.401", "Ge -1.950 1.118 30.637", "Si -3.917 6.789 31.436", "Si -3.921 0.041 33.811", "Ge -1.935 5.702 34.549", "Ge -1.984 3.373 33.842", "Si -3.951 2.247 34.673", "Si -7.833 2.302 17.783", "Ge -5.872 1.170 18.579", "Ge -5.871 5.650 17.811", "Si -7.833 4.522 18.614", "Si -7.834 4.568 20.984", "Ge -5.873 3.437 21.785", "Ge -5.872 1.122 21.017", "Si -7.834 6.788 21.817", "Si -7.835 0.038 24.186", "Ge -5.875 5.704 24.991", "Ge -5.873 3.389 24.224", "Si -7.836 2.257 25.022", "Si -7.837 2.302 27.392", "Ge -5.872 1.179 28.194", "Ge -5.878 5.657 27.431", "Si -7.841 4.521 28.226", "Si -7.846 4.564 30.596", "Ge -5.872 3.460 31.394", "Ge -5.870 1.135 30.634", "Si -7.825 6.783 31.420", "Si -7.813 0.036 33.784", "Ge -5.867 5.717 34.673", "Ge -5.873 3.411 33.836", "Si 0.009 2.267 34.571", "Si -4.176 2.193 37.056", "Ge -1.997 1.183 37.632", "Ge -1.912 5.595 36.975", "Si -3.898 4.493 37.794", "Si -3.192 4.401 40.053", "Ge -1.199 0.989 39.918", "Si 0.167 2.211 36.914", "B -5.957 1.237 37.582", "Ge -5.871 5.877 37.171", "Si -7.774 4.471 37.806", "Si -0.039 4.408 40.207", "Ge -6.558 1.084 39.520", "Ni -7.027 1.026 43.589", "Ni -2.843 2.670 43.673", "Ni -1.606 2.958 41.287", "Ni -5.648 0.984 41.554", "Si -1.381 1.009 42.746", "Ge -4.000 2.615 41.488", "Si -7.187 2.756 41.994", "Ge -4.597 1.001 43.715", "Ni -5.143 2.761 45.253", "Ni -1.342 1.003 45.089", "Si -4.865 1.004 46.758", "Ge -7.501 2.688 45.299", "Si -2.876 2.700 45.949", "Ni -6.891 4.383 43.718", "Ni -2.836 6.137 43.675", "Ni -1.607 5.845 41.299", "Ni -5.707 4.429 41.374", "Si -1.295 4.397 43.032", "Ge -3.975 6.196 41.489", "Si -7.208 6.049 42.042", "Ge -4.527 4.404 43.540", "Ni -5.138 6.041 45.260", "Ni -1.367 4.405 45.228", "Si -4.843 4.400 46.810", "Ge -7.493 6.117 45.277", "Si -2.873 6.104 45.951", "Ni -2.595 1.005 47.491", "Ni -6.400 2.696 47.552", "Ge -0.254 1.004 47.411", "Ni -6.158 1.007 51.337", "Ni -2.090 2.705 51.378", "Ni -0.855 2.703 49.051", "Ni -4.903 1.006 49.025", "Si -0.557 1.007 50.609", "Ge -3.206 2.699 49.153", "Si -6.444 2.701 49.808", "Ge -3.805 1.008 51.283", "Ni -1.909 1.009 55.179", "Ni -5.703 2.708 55.219", "Ni -4.457 2.708 52.899", "Ni -0.663 1.009 52.860", "Si -4.171 1.009 54.442", "Ge -6.812 2.708 52.979", "Si -2.195 2.708 53.637", "Ge -7.401 1.009 55.100", "Ni -2.583 4.402 47.527", "Ni -6.401 6.111 47.552", "Ge -0.232 4.405 47.429", "Ni -6.158 4.406 51.331", "Ni -2.090 6.106 51.377", "Ni -0.855 6.106 49.051", "Ni -4.902 4.403 49.041", "Si -0.561 4.405 50.608", "Ge -3.206 6.109 49.153", "Si -6.444 6.108 49.808", "Ge -3.801 4.406 51.291", "Ni -1.909 4.407 55.179", "Ni -5.703 6.106 55.219", "Ni -4.457 6.106 52.899", "Ni -0.663 4.407 52.860", "Si -4.171 4.407 54.442", "Ge -6.812 6.106 52.979", "Si -2.195 6.106 53.637", "Ge -7.401 4.407 55.100"]}, "notes_on_the_results": {"warnings": ["In r²SCAN the Fermi level of the doped cell lies at or past a band edge of Si₀.₅Ge₀.₅. Carriers then limit the shift, which depends on the method's gap and the slab's thickness.", "In HSE06 the Fermi level of the doped cell lies at or past a band edge of Si₀.₅Ge₀.₅. Carriers then limit the shift, which depends on the method's gap and the slab's thickness."]}, "run_times": ["r²SCAN relaxation in our DFT code, 36 runs (152 to 153 atoms): 257 to 707 s each on 16 vCPUs (AMD EPYC).", "search of the dopant's sites with the learned potential PET-MAD (152 atoms): 631 s on 16 vCPUs (AMD EPYC).", "r²SCAN single point in our DFT code, 28 runs (2 to 152 atoms): 5 to 581 s each on 16 vCPUs (AMD EPYC).", "HSE06 single point in our DFT code, 5 runs (152 atoms): 397 to 943 s each on 60 vCPUs (AMD EPYC, Intel Xeon).", "HSE06 single point in our DFT code, 2 runs (2 atoms): 6 to 7 s each on 16 vCPUs (AMD EPYC).", "HSE06 single point in our DFT code, 5 runs (152 atoms): 155 to 220 s each on 32 vCPUs (AMD EPYC).", "r²SCAN relaxation in our DFT code, 4 runs (304 atoms): 370 to 649 s each on 32 vCPUs (AMD EPYC).", "r²SCAN single point in our DFT code, 4 runs (304 atoms): 423 to 679 s each on 32 vCPUs (AMD EPYC).", "r²SCAN band edges of a bulk crystal in our DFT code, 2 runs (4 atoms): 8 to 9 s each on 16 vCPUs (AMD EPYC).", "HSE06 band edges of a bulk crystal in our DFT code (4 atoms): 20 s on 16 vCPUs (AMD EPYC)."]}